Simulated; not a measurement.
{"what": "The least recoil energy that knocks H off a surface, as in sputtering and in the ion step of plasma atomic layer etching", "surface": "bare monoclinic HfO₂(-111), then modified (added HBr: 1 in the cell, or 0.8 per nm²)", "kick": "It's given to the H atom, along the outward normal.", "series": "Other records change the material, its ending, the modifier, its coverage, the kicked atoms or the angle.", "method": "Born–Oppenheimer molecular dynamics in plane-wave PAW DFT, with r²SCAN in VASP, a cutoff of 400 eV and no dipole correction. It has Γ alone, Gaussian smearing of 0.08 eV, whose free energy it follows, and the PAW files Br, H, Hf_pv and O.", "search": "The kicked atoms are given one common velocity, and the rest start still, at 0 K. Velocity Verlet moves them on VASP's forces, with no thermostat and a time step that keeps each move under about 0.1 Å. As bonds stretch, the electrons are solved again from spin-polarised starts, and a lower state is taken. A trial near the threshold then goes back to about where that state became the lower. The energy that it still gains is added to the outward motion of the kicked atoms and their ligands. A trial ends once the leading atom has turned back, or has come clear, with whatever it carries, by 2.5 Å more than the covalent radii's sum and at least 4 Å, or by 0.8 Å less once it's over the whole slab and pulled by under 0.2 eV/Å. One that does neither in 1.6 ps or 700 steps, or that nears the slab's next image, counts as not leaving. One that is clear counts as leaving if it has energy to spare. That is its kinetic energy along the normal, less the binding that remains and the numerical drift of the total energy, of which a hot molecule, or one with atoms that weren't kicked, is charged only its rise's share. The binding comes from the slab and the fragment calculated apart, each neutral and as it stands. Kicks are tried until one that takes it off and one that doesn't lie within 6%. That assumes that a stronger kick never does less, which can fail where the atom runs into others or can take them with it. Where that seemed likely, a weaker kick was tried too.", "limits": "This is one site and one direction, and counts only the first flight. What leaves is taken to be neutral, and the electrons stay in their lowest state that was found. Their total spin is free to change, which a real flight may be too quick for, and would then cost more. There are no vibrations, which would spread the threshold, and no spin–orbit coupling, which would lower it for a heavy open-shell atom. It isn't the ion energy at which sputtering begins, since an ion passes on only part of its energy, and that has to be turned outwards.", "check_against_measurements": "Three thresholds in r²SCAN were checked against electron-beam damage. A threshold's largest part is the energy to free an atom, which was checked by 24 elements' cohesive energies, without zero-point or spin–orbit terms. In r²SCAN those are a mean of 0.36 eV (6%) off, and the differences between elements 0.51 eV (25%), of which 94% have the right sign. The three thresholds meet the marks that were set beforehand, and those differences miss theirs, of 20%. Neither check has a surface of this sort, so it's unchecked.", "slab": "Hf₃₆BrHO₇₂, over 131 Å². The slab was cut from the bulk crystal, with 3 trilayers, of which the lowest is held. Its back is bare and relaxed. The modified layer is the lowest, in r²SCAN+rVV10 in our DFT code, of those that learned potentials proposed after 4,821 trial structures. A plasma leaves a layer that is less ordered, and often thicker. Its lattice is r²SCAN+rVV10's, from our DFT code. Its free atoms were relaxed in r²SCAN in VASP, to a largest force of 0.02 eV/Å.", "threshold_in_r²SCAN": {"eV": 5.56, "between_eV": [5.407, 5.704], "found": "as the middle of those two kicks, to within 2.7%", "the_H_leaves_just_above_it_as": "H", "ratio_to_the_frozen_removal_energy": 1.07}, "the_kicked_atoms": {"about": "In r²SCAN, before the kick. Bonds are judged by distance, up to 1.25 times the covalent radii's sum, but none is counted between a compound's cations, and only one for an H on a non-metal. Bader's charges scatter by about 0.1 e between like atoms.", "kicked_mass_Da": 1.0, "depth_of_the_H_under_the_highest_atom_Å": 0.39, "bonds_to_the_rest_Å": {"H–O": [0.97]}, "Bader_charges_e": {"the_kicked_H": 0.65, "mean_of_the_atoms_that_hold_it": {"O": -1.32}}, "the_slab's_gap_on_these_k_points_eV": 4.41}, "frozen_removal_energy": {"about": "The energy to take the kicked atoms far away with every atom frozen, theirs and the slab's, as single points on the r²SCAN structure. The slab and the free atoms are each neutral, and each the lowest that a few starting spins led to. The other methods start from r²SCAN's electronic states, and only rVV10 has long-range dispersion. Nothing relaxes, so it's more than a desorption energy.", "eV": {"r²SCAN": 5.19, "r²SCAN+rVV10": 5.22, "PBEsol": 5.29, "RPBE": 4.86, "HSE06": 5.28}, "the_methods": "agree that it costs energy", "spread_eV": 0.43, "spread_%_of_r²SCAN's": 8.3, "moments_in_r²SCAN_μB": {"free H": 1, "the slab that is left": 1.0}}, "trials_in_r²SCAN": [{"kick_eV": 5.407, "outcome": "the H turned back", "after_fs": 14, "steps_calculated": 26, "highest_rise_Å": 1.36, "gained_by_changes_of_spin_state_eV": 0.01, "drift_of_the_total_energy_%_of_the_kick": 0.6}, {"kick_eV": 5.704, "outcome": "H leaves", "after_fs": 27, "steps_calculated": 39, "highest_rise_Å": 2.49, "kinetic_energy_along_the_normal_eV": 0.16, "binding_that_remains_eV": 0.02, "spare_eV": 0.12, "gained_by_changes_of_spin_state_eV": 0.01, "drift_of_the_total_energy_%_of_the_kick": 0.4}, {"kick_eV": 7.562, "outcome": "H leaves", "after_fs": 11, "steps_calculated": 32, "highest_rise_Å": 2.62, "kinetic_energy_along_the_normal_eV": 2.21, "binding_that_remains_eV": 0.02, "spare_eV": 2.15, "gained_by_changes_of_spin_state_eV": 0.03, "drift_of_the_total_energy_%_of_the_kick": 0.5}], "the_slowest_flight_that_left": {"about": "In r²SCAN, after the kick of 5.704 eV. The rise, the kinetic energy and the pull are along the normal, for the centre of mass of the kicked atoms with any ligands that hung on them, less any that have broken away. Their moment is that within the PAW spheres, which hold only part of it.", "columns": ["fs", "rise_Å", "kinetic_energy_eV", "the_cell's_potential_energy_eV", "pull_back_eV_per_Å", "moment_μB"], "rows": [[1.74, 0.53, 3.63, 2.02, 5.38, 0.0], [4.18, 1.03, 1.22, 4.22, 4.06, 0.0], [9.28, 1.52, 0.2, 5.2, 0.55, 0.34], [18.51, 2.04, 0.17, 5.27, 0.01, 0.38]], "hardest_pull_eV_per_Å": 5.38, "at_a_rise_of_Å": 0.53, "as_H_comes_clear": {"angle_from_the_normal_deg": 51, "kinetic_energy_of_its_sideways_motion_eV": 0.25, "kinetic_energy_of_the_slab_eV": 0.05, "largest_move_of_an_atom_of_the_slab_Å": 0.17}}, "least_energy_of_a_particle_that_could_give_the_kick": {"about": "By the kinematics of one elastic head-on collision, from the r²SCAN threshold. They hold only for one direct hit from behind the atom, as by an electron that has crossed a thin foil, and aren't thresholds for a plasma's ions.", "an_ion_eV": {"He": 8.64, "Ne": 30.7, "Ar": 57.9, "Kr": 118.0, "Xe": 184.0}, "an_electron_keV": 2.55}, "tests_of_the_method": {"The frozen removal energy in r²SCAN on a shifted 2×2 mesh": {"eV": 5.2, "difference_eV": 0.01, "difference_%": 0.3}, "The whole search in PBEsol, on the slab relaxed in it at the same lattice": {"eV": 5.7, "difference_eV": 0.14, "difference_%": 2.6, "between_eV": [5.694, 6.007], "note": "The kicks that were tried don't resolve this difference."}, "The whole search in RPBE, on the slab relaxed in it at the same lattice": {"eV": 5.23, "difference_eV": -0.32, "difference_%": -5.8, "between_eV": [5.093, 5.373]}}, "structure": {"about": "In Å, with atoms counted from 0.", "cell": [[11.87, 0.0, 0.0], [-4.945, 11.033, 0.0], [0.0, 0.0, 23.9]], "symbols": ["O", "O", "O", "O", "O", "O", "O", "O", "O", "Hf", "Hf", "Hf", "O", "O", "O", "Hf", "Hf", "Hf", "Hf", "Hf", "Hf", "O", "O", "O", "Hf", "Hf", "Hf", "O", "O", "O", "O", "O", "O", "O", "O", "O", "O", "O", "O", "O", "O", "O", "O", "O", "O", "Hf", "Hf", "Hf", "O", "O", "O", "Hf", "Hf", "Hf", "Hf", "Hf", "Hf", "O", "O", "O", "Hf", "Hf", "Hf", "O", "O", "O", "O", "O", "O", "O", "O", "O", "O", "O", "O", "O", "O", "O", "O", "O", "O", "Hf", "Hf", "Hf", "O", "O", "O", "Hf", "Hf", "Hf", "Hf", "Hf", "Hf", "O", "O", "O", "Hf", "Hf", "Hf", "O", "O", "O", "O", "O", "O", "O", "O", "O", "H", "Br"], "positions": [[-3.286, 10.529, 2.0], [2.319, 6.852, 2.0], [7.924, 3.174, 2.0], [4.985, 4.093, 2.448], [10.59, 0.416, 2.448], [-0.62, 7.771, 2.448], [4.385, 0.5, 2.553], [5.045, 7.855, 2.553], [-1.22, 4.177, 2.553], [-1.768, 9.662, 2.904], [3.837, 5.984, 2.904], [9.442, 2.306, 2.904], [2.559, 4.306, 2.949], [8.164, 0.628, 2.949], [-3.046, 7.983, 2.949], [3.79, 2.556, 3.16], [4.451, 9.911, 3.16], [-1.815, 6.234, 3.16], [0.645, 3.773, 3.445], [6.25, 0.095, 3.445], [6.91, 7.45, 3.445], [1.771, 1.988, 3.136], [2.431, 9.343, 3.136], [8.036, 5.665, 3.136], [0.579, 0.316, 3.425], [1.239, 7.671, 3.425], [6.844, 3.994, 3.425], [5.826, 2.098, 3.943], [6.486, 9.454, 3.943], [0.221, 5.776, 3.943], [0.09, 9.564, 4.154], [5.695, 5.886, 4.154], [-0.571, 2.208, 4.154], [-2.697, 10.416, 4.492], [2.908, 6.738, 4.492], [8.513, 3.06, 4.492], [3.734, 2.9, 5.128], [4.399, 10.244, 5.123], [-1.863, 6.582, 5.115], [1.035, 3.854, 5.491], [6.638, 0.172, 5.492], [7.293, 7.54, 5.489], [0.229, 0.268, 5.722], [0.888, 7.625, 5.729], [6.491, 3.948, 5.73], [5.479, 2.035, 6.018], [6.143, 9.376, 6.023], [-0.103, 5.698, 6.03], [4.218, 0.429, 6.183], [4.873, 7.784, 6.2], [-1.385, 4.106, 6.172], [0.366, 9.598, 6.27], [5.978, 5.928, 6.279], [-0.285, 2.245, 6.261], [-2.671, 10.905, 6.479], [2.931, 7.176, 6.487], [8.546, 3.55, 6.488], [-1.558, 9.031, 6.584], [4.046, 5.348, 6.563], [9.644, 1.675, 6.558], [2.755, 3.774, 6.761], [8.383, 0.098, 6.715], [-2.837, 7.432, 6.716], [1.765, 1.845, 7.036], [2.437, 9.176, 7.041], [8.027, 5.525, 7.026], [1.628, 5.601, 7.266], [7.224, 1.925, 7.254], [-3.984, 9.288, 7.261], [4.508, 2.88, 7.627], [5.186, 10.256, 7.616], [-1.14, 6.523, 7.592], [0.452, 10.139, 8.28], [6.031, 6.436, 8.282], [-0.262, 2.731, 8.259], [-2.346, 10.924, 8.584], [3.231, 7.256, 8.627], [8.839, 3.564, 8.587], [2.408, 3.707, 8.848], [8.033, 0.0, 8.791], [-3.152, 7.383, 8.817], [1.4, 1.831, 9.333], [2.172, 9.07, 9.194], [7.681, 5.466, 9.327], [0.249, 0.134, 9.575], [0.81, 7.549, 9.318], [6.519, 3.768, 9.598], [2.034, 5.718, 9.447], [7.621, 1.995, 9.299], [-3.6, 9.366, 9.306], [4.501, 3.219, 9.582], [5.156, 10.604, 9.575], [-1.129, 6.904, 9.54], [5.73, 1.423, 9.857], [6.388, 8.852, 9.856], [0.081, 5.188, 9.759], [-0.6, 10.863, 9.777], [5.092, 7.136, 9.902], [-1.192, 3.51, 9.831], [-1.709, 9.019, 10.207], [4.057, 5.195, 10.016], [9.486, 1.602, 10.176], [3.278, 1.665, 10.272], [3.965, 9.086, 10.231], [-2.333, 5.362, 10.279], [0.32, 2.639, 10.742], [1.004, 9.9, 10.818], [6.633, 6.285, 10.762], [0.942, 9.258, 11.541], [2.318, 6.788, 11.932]], "held_atoms": [0, 1, 2, 3, 4, 5, 6, 7, 8, 9, 10, 11, 12, 13, 14, 15, 16, 17, 18, 19, 20, 21, 22, 23, 24, 25, 26, 27, 28, 29, 30, 31, 32, 33, 34, 35], "kicked_atoms": [108], "direction_of_the_kick": [0, 0, 1], "moves_of_over_0.2_Å_by_the_end_of_the_trial_at_5.704_eV": {"H 108": [0.42, 1.62, 2.49]}}, "run_times": ["r²SCAN relaxation in VASP (110 atoms): 963 s on 32 vCPUs (AMD EPYC).", "single point in VASP (r²SCAN), 6 runs (109 to 110 atoms): 134 to 956 s each on 32 vCPUs (AMD EPYC, Intel Xeon).", "single points of a free atom or molecule in VASP, in several spin states (r²SCAN) (1 atoms): 19 s on 16 vCPUs (Intel Xeon).", "a leg of a r²SCAN trajectory in VASP, 4 runs (110 atoms): 620 to 4,815 s each on 32 vCPUs (AMD EPYC, Intel Xeon).", "PBEsol relaxation in VASP (110 atoms): 505 s on 32 vCPUs (AMD EPYC).", "a leg of a PBEsol trajectory in VASP, 2 runs (110 atoms): 1,601 to 2,688 s each on 32 vCPUs (AMD EPYC, Intel Xeon).", "single point in VASP (PBEsol), 2 runs (109 atoms): 328 to 402 s each on 32 vCPUs (AMD EPYC).", "single points of a free atom or molecule in VASP, in several spin states (PBEsol) (1 atoms): 11 s on 16 vCPUs (Intel Xeon).", "RPBE relaxation in VASP (110 atoms): 1,761 s on 32 vCPUs (AMD EPYC).", "a leg of a RPBE trajectory in VASP, 3 runs (110 atoms): 919 to 3,544 s each on 32 vCPUs (AMD EPYC, Intel Xeon).", "single point in VASP (RPBE), 2 runs (109 atoms): 298 to 329 s each on 32 vCPUs (AMD EPYC).", "single points of a free atom or molecule in VASP, in several spin states (RPBE) (1 atoms): 9 s on 16 vCPUs (Intel Xeon).", "single points in VASP (r²SCAN, r²SCAN+rVV10, PBEsol, RPBE), 2 runs (109 to 110 atoms): 294 to 614 s each on 32 vCPUs (AMD EPYC).", "single points of a free atom or molecule in VASP, in several spin states (r²SCAN, r²SCAN+rVV10, PBEsol, RPBE) (1 atoms): 44 s on 16 vCPUs (Intel Xeon).", "r²SCAN single point in VASP, with Bader's charges by critic2 (110 atoms): 178 s on 32 vCPUs (Intel Xeon).", "single points in VASP (r²SCAN, HSE06), 2 runs (109 to 110 atoms): 777 to 1,717 s each on 32 vCPUs (AMD EPYC, Intel Xeon).", "single points of a free atom or molecule in VASP, in several spin states (r²SCAN, HSE06) (1 atoms): 64 s on 16 vCPUs (AMD EPYC)."]}